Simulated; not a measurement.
{"formula": "Ba2SnGeTe5", "space_group": "Cmc2_1", "property": "electric field gradients and quadrupole couplings", "method": {"name": "r²SCAN+rVV10", "program": "dft", "known_error": "In our tests on 74 crystals, 83 quadrupole couplings of various elements lay typically 10% from the measured ones, and within 25% four times in five, though small ones can be far off."}, "notes": ["The gradients are for atoms at rest. Vzz is the tensor's principal value of largest size. A coupling is the size of eQVzz/h, for the isotope's tabulated quadrupole moment Q (Stone, IAEA, INDC(NDS)-0833, 2021). A site's number counts its element's sites in the structure's order.", "Spin–orbit coupling is left out, which can move the gradients at and beside Sn and Te. In our tests it moved some heavy elements' by next to nothing, and Bi's in Bi₂Se₃ by over half."], "caution": "Some of these results are doubtful; see the notes after them.", "structure": {"cell": {"a": 4.604, "b": 20.095, "c": 13.869}, "sites": [["Ba", "4a", 0, 0.1217, 0], ["Ba", "4a", 0, 0.1227, 0.3594], ["Sn", "4a", 0, 0.2057, 0.6565], ["Ge", "4a", 0, 0.436, 0.2596], ["Te", "4a", 0, 0.0355, 0.6622], ["Te", "4a", 0, 0.2954, 0.0113], ["Te", "4a", 0, 0.3127, 0.3204], ["Te", "4a", 0, 0.3502, 0.6789], ["Te", "4a", 0, 0.5004, 0.4219]], "relaxed_in": "r²SCAN+rVV10", "starting_structure": "a calculated one from the Alexandria database"}, "values": {"sites": {"Ba1": {"Vzz_1e21_V_per_m2": 3.22, "asymmetry": 0.41, "Vzz_axis": "at 57° to its shortest bond (to Te)", "isotope": "137Ba", "quadrupole_coupling_size_MHz": 18.4, "highest_NQR_line_MHz": 9.45}, "Ba2": {"Vzz_1e21_V_per_m2": -5.65, "asymmetry": 0.85, "Vzz_axis": "along a", "isotope": "137Ba", "quadrupole_coupling_size_MHz": 32.3, "highest_NQR_line_MHz": 18.0}, "Sn": {"Vzz_1e21_V_per_m2": -6.17, "asymmetry": 0.17}, "Ge": {"Vzz_1e21_V_per_m2": -3.99, "asymmetry": 0.7, "isotope": "73Ge", "quadrupole_coupling_size_MHz": 18.9, "highest_NQR_line_MHz": 3.02}, "Te1": {"Vzz_1e21_V_per_m2": 51.9, "asymmetry": 0.83}, "Te2": {"Vzz_1e21_V_per_m2": -27.9, "asymmetry": 0.19}, "Te3": {"Vzz_1e21_V_per_m2": 41.4, "asymmetry": 0.08}, "Te4": {"Vzz_1e21_V_per_m2": 33.3, "asymmetry": 0.15}, "Te5": {"Vzz_1e21_V_per_m2": 53.5, "asymmetry": 0.03}}}, "ground_state": {"method": "r²SCAN+rVV10", "program": "dft", "energy_above_hull_meV_per_atom": 25, "magnetic_order": "none"}, "notes_on_the_results": {"notes": ["At Sn, Ge, Te1, Te2, Te3, Te4 and Te5, a coarser mesh of k-points may change the gradient by up to a quarter, or by 0.04 × 10²¹ V/m² where it is small.", "Where the asymmetry is near 1, Vzz's sign and axis say little.", "The remaining notes are on the crystal's structure and ground state.", "The crystal's relaxation moved far from the starting structure."]}, "run_times": {"this_property": ["r²SCAN+rVV10 single point with electric field gradients, 2 runs (18 atoms): 40 s (144 k-points) and 77 s (432 k-points) on 16 vCPUs (AMD EPYC)."]}}